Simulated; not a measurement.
{"series": "dissociative adsorption, as the site's atoms change (reaction: SiH₃Cl(g) → SiH₃* + Cl*; crystal: Ge; face: (001)-2×1; cover of the other sites: H; site: the two atoms of one dimer)", "what_changes": "the site's atoms", "about": "These values are gathered from the members' own records, and the series may have further members that aren't given here. A pair of members is compared in the methods that have both. The methods disagree on it if two put it in opposite orders, each by more than any stated margin, and it's otherwise too close to tell if one is within that margin. Signs are counted likewise. A percentage is null where the mean size is within the margin. Agreement between methods doesn't show that they're right.", "quantities": [{"quantity": "the barrier from the lowest earlier minimum on the surface to the saddle, in eV", "methods_and_checks": ["Plane-wave PAW DFT on slabs in the DFT code, with no zero-point terms. A learned potential proposed the structures, r²SCAN+rVV10 converged them, and any other method is a single point on those. This sort of step missed our check against measurements. Against 3 measured activation energies of hydrides' and HCl's sticking on Si(001) and Ge(001), with zero-point terms added and the lowest of our mechanisms for each, r²SCAN+rVV10 was off by 0.33 eV on average (98% of their mean size), and too low in each. On the same structures the error was 0.26 eV (77%) in HSE06-D3(BJ), 0.21 eV (62%) in rev-vdW-DF2, 0.19 eV (57%) in RPBE. An apparent activation energy of sticking is only a rough measure of the saddle's energy from the gas. RPBE has no dispersion term, so can put a state that dispersion binds, as it does a large adsorbed molecule, far too high. The methods' agreement is therefore also counted without it. A value “on a cluster” is a hybrid's on the slab, corrected to the named method on a cluster that is cut from it, and so isn't independent of that hybrid's."], "members": [{"member": "at the two atoms of one dimer (bare Ge and bare Ge)", "r²SCAN+rVV10": 0.36, "HSE06-D3(BJ)": 0.38, "rev-vdW-DF2": 0.46, "RPBE": 0.51, "ωB97M-V on a cluster": 0.52}, {"member": "at the two atoms of one dimer (bare Ge and bare Sn)", "note": "Its own record lists a doubt.", "r²SCAN+rVV10": 0.65, "HSE06-D3(BJ)": 0.73, "rev-vdW-DF2": 0.77, "RPBE": 0.5, "ωB97M-V on a cluster": 0.86}], "agreement": {"margin": 0.03, "all methods but RPBE and ωB97M-V on a cluster": {"on_each_member's_sign": {"agree": 2, "disagree": 0}, "on_each_pair's_order": {"agree": 1, "disagree": 0}}, "all methods": {"on_each_member's_sign": {"agree": 2, "disagree": 0}, "on_each_pair's_order": {"agree": 0, "disagree": 0, "too_close_to_tell": 1}}, "HSE06-D3(BJ) against r²SCAN+rVV10": {"on_each_member's_sign": {"agree": 2, "disagree": 0}, "on_each_pair's_order": {"agree": 1, "disagree": 0}, "mean_difference": 0.05, "mean_absolute_difference_as_percent_of_the_mean_size": 9.9, "mean_absolute_difference_in_changes_between_members_as_percent_of_their_mean_size": 20.7}, "rev-vdW-DF2 against r²SCAN+rVV10": {"on_each_member's_sign": {"agree": 2, "disagree": 0}, "on_each_pair's_order": {"agree": 1, "disagree": 0}, "mean_difference": 0.11, "mean_absolute_difference_as_percent_of_the_mean_size": 21.8, "mean_absolute_difference_in_changes_between_members_as_percent_of_their_mean_size": 6.9}, "RPBE against r²SCAN+rVV10": {"on_each_member's_sign": {"agree": 2, "disagree": 0}, "on_each_pair's_order": {"agree": 0, "disagree": 0, "too_close_to_tell": 1}, "mean_difference": 0.0, "mean_absolute_difference_as_percent_of_the_mean_size": 29.7, "mean_absolute_difference_in_changes_between_members_as_percent_of_their_mean_size": 103.4}, "ωB97M-V on a cluster against r²SCAN+rVV10": {"on_each_member's_sign": {"agree": 2, "disagree": 0}, "on_each_pair's_order": {"agree": 1, "disagree": 0}, "mean_difference": 0.185, "mean_absolute_difference_as_percent_of_the_mean_size": 36.6, "mean_absolute_difference_in_changes_between_members_as_percent_of_their_mean_size": 17.2}}}, {"quantity": "the largest rise on the whole way from the reactants to the products, any desorption included, in eV", "methods_and_checks": ["Plane-wave PAW DFT on slabs in the DFT code, with no zero-point terms. A learned potential proposed the structures, r²SCAN+rVV10 converged them, and any other method is a single point on those. This sort of step missed our check against measurements. Against 3 measured activation energies of hydrides' and HCl's sticking on Si(001) and Ge(001), with zero-point terms added and the lowest of our mechanisms for each, r²SCAN+rVV10 was off by 0.33 eV on average (98% of their mean size), and too low in each. On the same structures the error was 0.26 eV (77%) in HSE06-D3(BJ), 0.21 eV (62%) in rev-vdW-DF2, 0.19 eV (57%) in RPBE. An apparent activation energy of sticking is only a rough measure of the saddle's energy from the gas. RPBE has no dispersion term, so can put a state that dispersion binds, as it does a large adsorbed molecule, far too high. The methods' agreement is therefore also counted without it. A value “on a cluster” is a hybrid's on the slab, corrected to the named method on a cluster that is cut from it, and so isn't independent of that hybrid's."], "members": [{"member": "at the two atoms of one dimer (bare Ge and bare Ge)", "r²SCAN+rVV10": 0.36, "HSE06-D3(BJ)": 0.38, "rev-vdW-DF2": 0.46, "RPBE": 0.56, "ωB97M-V on a cluster": 0.52}, {"member": "at the two atoms of one dimer (bare Ge and bare Sn)", "note": "Its own record lists a doubt.", "r²SCAN+rVV10": 0.65, "HSE06-D3(BJ)": 0.73, "rev-vdW-DF2": 0.77, "RPBE": 0.76, "ωB97M-V on a cluster": 0.86}], "agreement": {"margin": 0.03, "all methods but RPBE and ωB97M-V on a cluster": {"on_each_member's_sign": {"agree": 2, "disagree": 0}, "on_each_pair's_order": {"agree": 1, "disagree": 0}}, "all methods": {"on_each_member's_sign": {"agree": 2, "disagree": 0}, "on_each_pair's_order": {"agree": 1, "disagree": 0}}, "HSE06-D3(BJ) against r²SCAN+rVV10": {"on_each_member's_sign": {"agree": 2, "disagree": 0}, "on_each_pair's_order": {"agree": 1, "disagree": 0}, "mean_difference": 0.05, "mean_absolute_difference_as_percent_of_the_mean_size": 9.9, "mean_absolute_difference_in_changes_between_members_as_percent_of_their_mean_size": 20.7}, "rev-vdW-DF2 against r²SCAN+rVV10": {"on_each_member's_sign": {"agree": 2, "disagree": 0}, "on_each_pair's_order": {"agree": 1, "disagree": 0}, "mean_difference": 0.11, "mean_absolute_difference_as_percent_of_the_mean_size": 21.8, "mean_absolute_difference_in_changes_between_members_as_percent_of_their_mean_size": 6.9}, "RPBE against r²SCAN+rVV10": {"on_each_member's_sign": {"agree": 2, "disagree": 0}, "on_each_pair's_order": {"agree": 1, "disagree": 0}, "mean_difference": 0.155, "mean_absolute_difference_as_percent_of_the_mean_size": 30.7, "mean_absolute_difference_in_changes_between_members_as_percent_of_their_mean_size": 31.0}, "ωB97M-V on a cluster against r²SCAN+rVV10": {"on_each_member's_sign": {"agree": 2, "disagree": 0}, "on_each_pair's_order": {"agree": 1, "disagree": 0}, "mean_difference": 0.185, "mean_absolute_difference_as_percent_of_the_mean_size": 36.6, "mean_absolute_difference_in_changes_between_members_as_percent_of_their_mean_size": 17.2}}}, {"quantity": "the saddle's energy from the gas, in eV", "methods_and_checks": ["Plane-wave PAW DFT on slabs in the DFT code, with no zero-point terms. A learned potential proposed the structures, r²SCAN+rVV10 converged them, and any other method is a single point on those. This sort of step missed our check against measurements. Against 3 measured activation energies of hydrides' and HCl's sticking on Si(001) and Ge(001), with zero-point terms added and the lowest of our mechanisms for each, r²SCAN+rVV10 was off by 0.33 eV on average (98% of their mean size), and too low in each. On the same structures the error was 0.26 eV (77%) in HSE06-D3(BJ), 0.21 eV (62%) in rev-vdW-DF2, 0.19 eV (57%) in RPBE. An apparent activation energy of sticking is only a rough measure of the saddle's energy from the gas. RPBE has no dispersion term, so can put a state that dispersion binds, as it does a large adsorbed molecule, far too high. The methods' agreement is therefore also counted without it. A value “on a cluster” is a hybrid's on the slab, corrected to the named method on a cluster that is cut from it, and so isn't independent of that hybrid's."], "members": [{"member": "at the two atoms of one dimer (bare Ge and bare Ge)", "r²SCAN+rVV10": -0.03, "HSE06-D3(BJ)": -0.1, "rev-vdW-DF2": 0.1, "RPBE": 0.56, "ωB97M-V on a cluster": 0.03}, {"member": "at the two atoms of one dimer (bare Ge and bare Sn)", "note": "Its own record lists a doubt.", "r²SCAN+rVV10": 0.16, "HSE06-D3(BJ)": 0.1, "rev-vdW-DF2": 0.33, "RPBE": 0.76, "ωB97M-V on a cluster": 0.22}], "agreement": {"margin": 0.03, "all methods but RPBE and ωB97M-V on a cluster": {"on_each_member's_sign": {"agree": 1, "disagree": 1}, "on_each_pair's_order": {"agree": 1, "disagree": 0}}, "all methods": {"on_each_member's_sign": {"agree": 1, "disagree": 1}, "on_each_pair's_order": {"agree": 1, "disagree": 0}}, "HSE06-D3(BJ) against r²SCAN+rVV10": {"on_each_member's_sign": {"agree": 1, "disagree": 0, "too_close_to_tell": 1}, "on_each_pair's_order": {"agree": 1, "disagree": 0}, "mean_difference": -0.065, "mean_absolute_difference_as_percent_of_the_mean_size": 68.4, "mean_absolute_difference_in_changes_between_members_as_percent_of_their_mean_size": 5.3}, "rev-vdW-DF2 against r²SCAN+rVV10": {"on_each_member's_sign": {"agree": 1, "disagree": 0, "too_close_to_tell": 1}, "on_each_pair's_order": {"agree": 1, "disagree": 0}, "mean_difference": 0.15, "mean_absolute_difference_as_percent_of_the_mean_size": 157.9, "mean_absolute_difference_in_changes_between_members_as_percent_of_their_mean_size": 21.1}, "RPBE against r²SCAN+rVV10": {"on_each_member's_sign": {"agree": 1, "disagree": 0, "too_close_to_tell": 1}, "on_each_pair's_order": {"agree": 1, "disagree": 0}, "mean_difference": 0.595, "mean_absolute_difference_as_percent_of_the_mean_size": 626.3, "mean_absolute_difference_in_changes_between_members_as_percent_of_their_mean_size": 5.3}, "ωB97M-V on a cluster against r²SCAN+rVV10": {"on_each_member's_sign": {"agree": 1, "disagree": 0, "too_close_to_tell": 1}, "on_each_pair's_order": {"agree": 1, "disagree": 0}, "mean_difference": 0.06, "mean_absolute_difference_as_percent_of_the_mean_size": 63.2, "mean_absolute_difference_in_changes_between_members_as_percent_of_their_mean_size": 0.0}}}, {"quantity": "the adsorption energy, in eV", "methods_and_checks": ["Plane-wave PAW DFT on slabs in the DFT code, with no zero-point terms. A learned potential proposed the structures, r²SCAN+rVV10 converged them, and any other method is a single point on those. This sort of step missed our check against measurements. Against 3 measured activation energies of hydrides' and HCl's sticking on Si(001) and Ge(001), with zero-point terms added and the lowest of our mechanisms for each, r²SCAN+rVV10 was off by 0.33 eV on average (98% of their mean size), and too low in each. On the same structures the error was 0.26 eV (77%) in HSE06-D3(BJ), 0.21 eV (62%) in rev-vdW-DF2, 0.19 eV (57%) in RPBE. An apparent activation energy of sticking is only a rough measure of the saddle's energy from the gas. RPBE has no dispersion term, so can put a state that dispersion binds, as it does a large adsorbed molecule, far too high. The methods' agreement is therefore also counted without it. A value “on a cluster” is a hybrid's on the slab, corrected to the named method on a cluster that is cut from it, and so isn't independent of that hybrid's."], "members": [{"member": "at the two atoms of one dimer (bare Ge and bare Ge)", "r²SCAN+rVV10": -0.39, "HSE06-D3(BJ)": -0.48, "rev-vdW-DF2": -0.36, "RPBE": 0.04, "ωB97M-V on a cluster": -0.5}, {"member": "at the two atoms of one dimer (bare Ge and bare Sn)", "note": "Its own record lists a doubt.", "r²SCAN+rVV10": -0.49, "HSE06-D3(BJ)": -0.63, "rev-vdW-DF2": -0.43, "RPBE": 0.27, "ωB97M-V on a cluster": -0.64}], "agreement": {"margin": 0.03, "all methods but RPBE and ωB97M-V on a cluster": {"on_each_member's_sign": {"agree": 2, "disagree": 0}, "on_each_pair's_order": {"agree": 1, "disagree": 0}}, "all methods": {"on_each_member's_sign": {"agree": 0, "disagree": 2}, "on_each_pair's_order": {"agree": 0, "disagree": 1}}, "HSE06-D3(BJ) against r²SCAN+rVV10": {"on_each_member's_sign": {"agree": 2, "disagree": 0}, "on_each_pair's_order": {"agree": 1, "disagree": 0}, "mean_difference": -0.115, "mean_absolute_difference_as_percent_of_the_mean_size": 26.1, "mean_absolute_difference_in_changes_between_members_as_percent_of_their_mean_size": 50.0}, "rev-vdW-DF2 against r²SCAN+rVV10": {"on_each_member's_sign": {"agree": 2, "disagree": 0}, "on_each_pair's_order": {"agree": 1, "disagree": 0}, "mean_difference": 0.045, "mean_absolute_difference_as_percent_of_the_mean_size": 10.2, "mean_absolute_difference_in_changes_between_members_as_percent_of_their_mean_size": 30.0}, "RPBE against r²SCAN+rVV10": {"on_each_member's_sign": {"agree": 0, "disagree": 2}, "on_each_pair's_order": {"agree": 0, "disagree": 1}, "mean_difference": 0.595, "mean_absolute_difference_as_percent_of_the_mean_size": 135.2, "mean_absolute_difference_in_changes_between_members_as_percent_of_their_mean_size": 330.0}, "ωB97M-V on a cluster against r²SCAN+rVV10": {"on_each_member's_sign": {"agree": 2, "disagree": 0}, "on_each_pair's_order": {"agree": 1, "disagree": 0}, "mean_difference": -0.13, "mean_absolute_difference_as_percent_of_the_mean_size": 29.5, "mean_absolute_difference_in_changes_between_members_as_percent_of_their_mean_size": 40.0}}}, {"quantity": "the reaction energy, in eV", "methods_and_checks": ["Plane-wave PAW DFT on slabs in the DFT code, with no zero-point terms. A learned potential proposed the structures, r²SCAN+rVV10 converged them, and any other method is a single point on those. This sort of step missed our check against measurements. Against 3 measured activation energies of hydrides' and HCl's sticking on Si(001) and Ge(001), with zero-point terms added and the lowest of our mechanisms for each, r²SCAN+rVV10 was off by 0.33 eV on average (98% of their mean size), and too low in each. On the same structures the error was 0.26 eV (77%) in HSE06-D3(BJ), 0.21 eV (62%) in rev-vdW-DF2, 0.19 eV (57%) in RPBE. An apparent activation energy of sticking is only a rough measure of the saddle's energy from the gas. RPBE has no dispersion term, so can put a state that dispersion binds, as it does a large adsorbed molecule, far too high. The methods' agreement is therefore also counted without it. A value “on a cluster” is a hybrid's on the slab, corrected to the named method on a cluster that is cut from it, and so isn't independent of that hybrid's."], "members": [{"member": "at the two atoms of one dimer (bare Ge and bare Ge)", "r²SCAN+rVV10": -1.62, "HSE06-D3(BJ)": -1.75, "rev-vdW-DF2": -1.3, "RPBE": -0.87, "ωB97M-V on a cluster": -1.68}, {"member": "at the two atoms of one dimer (bare Ge and bare Sn)", "note": "Its own record lists a doubt.", "r²SCAN+rVV10": -1.48, "HSE06-D3(BJ)": -1.6, "rev-vdW-DF2": -1.11, "RPBE": -0.71, "ωB97M-V on a cluster": -1.56}], "agreement": {"margin": 0.03, "all methods but RPBE and ωB97M-V on a cluster": {"on_each_member's_sign": {"agree": 2, "disagree": 0}, "on_each_pair's_order": {"agree": 1, "disagree": 0}}, "all methods": {"on_each_member's_sign": {"agree": 2, "disagree": 0}, "on_each_pair's_order": {"agree": 1, "disagree": 0}}, "HSE06-D3(BJ) against r²SCAN+rVV10": {"on_each_member's_sign": {"agree": 2, "disagree": 0}, "on_each_pair's_order": {"agree": 1, "disagree": 0}, "mean_difference": -0.125, "mean_absolute_difference_as_percent_of_the_mean_size": 8.1, "mean_absolute_difference_in_changes_between_members_as_percent_of_their_mean_size": 7.1}, "rev-vdW-DF2 against r²SCAN+rVV10": {"on_each_member's_sign": {"agree": 2, "disagree": 0}, "on_each_pair's_order": {"agree": 1, "disagree": 0}, "mean_difference": 0.345, "mean_absolute_difference_as_percent_of_the_mean_size": 22.3, "mean_absolute_difference_in_changes_between_members_as_percent_of_their_mean_size": 35.7}, "RPBE against r²SCAN+rVV10": {"on_each_member's_sign": {"agree": 2, "disagree": 0}, "on_each_pair's_order": {"agree": 1, "disagree": 0}, "mean_difference": 0.76, "mean_absolute_difference_as_percent_of_the_mean_size": 49.0, "mean_absolute_difference_in_changes_between_members_as_percent_of_their_mean_size": 14.3}, "ωB97M-V on a cluster against r²SCAN+rVV10": {"on_each_member's_sign": {"agree": 2, "disagree": 0}, "on_each_pair's_order": {"agree": 1, "disagree": 0}, "mean_difference": -0.07, "mean_absolute_difference_as_percent_of_the_mean_size": 4.5, "mean_absolute_difference_in_changes_between_members_as_percent_of_their_mean_size": 14.3}}}]}